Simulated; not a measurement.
{"formula": "MgGa4Al", "space_group": "C2/m", "property": "electric field gradients and quadrupole couplings", "method": {"name": "r²SCAN", "program": "dft", "known_error": "In our tests on 74 crystals, 83 quadrupole couplings of various elements lay typically 10% from the measured ones, and within 25% four times in five, though small ones can be far off."}, "notes": ["The gradients are for atoms at rest. Vzz is the tensor's principal value of largest size. A coupling is the size of eQVzz/h, for the isotope's tabulated quadrupole moment Q (Stone, IAEA, INDC(NDS)-0833, 2021). A site's number counts its element's sites in the structure's order."], "caution": "Some of these results are doubtful; see the notes after them.", "structure": {"cell": {"a": 10.783, "b": 3.902, "c": 6.052, "beta": 121.43}, "sites": [["Mg", "2a", 0, 0, 0], ["Ga", "4i", 0.3409, 0, 0.1264], ["Ga", "4i", 0.3469, 0, 0.5819], ["Al", "2c", 0, 0, 0.5]], "relaxed_in": "r²SCAN", "starting_structure": "a calculated one from the Alexandria database"}, "values": {"sites": {"Mg": {"Vzz_1e21_V_per_m2": 0.78, "asymmetry": 0.58, "isotope": "25Mg", "quadrupole_coupling_size_MHz": 3.74, "highest_NQR_line_MHz": 1.06}, "Ga1": {"Vzz_1e21_V_per_m2": 3.06, "asymmetry": 0.66, "isotope": "69Ga", "quadrupole_coupling_size_MHz": 12.7, "highest_NQR_line_MHz": 6.77}, "Ga2": {"Vzz_1e21_V_per_m2": -2.92, "asymmetry": 0.61, "isotope": "69Ga", "quadrupole_coupling_size_MHz": 12.1, "highest_NQR_line_MHz": 6.4}, "Al": {"Vzz_1e21_V_per_m2": 1.3, "asymmetry": 0.58, "Vzz_axis": "at 61° to its shortest bond (to Ga)", "isotope": "27Al", "quadrupole_coupling_size_MHz": 4.59, "highest_NQR_line_MHz": 1.3}}}, "ground_state": {"method": "r²SCAN", "program": "dft", "energy_above_hull_meV_per_atom": 109, "magnetic_order": "none"}, "notes_on_the_results": {"notes": ["By Löwdin's projections, Al's p orbital along the axis of Vzz holds 0.56 electrons, and the two across it 0.68 each on average. These counts move charge from anions to cations, so they compare only between sites with like neighbours, and to about 0.03 electron. In our tests an imbalance of under 0.2 electron followed the gradient poorly.", "At Mg, Ga1 and Ga2, a coarser mesh of k-points may change the gradient by up to a quarter, or by 0.04 × 10²¹ V/m² where it is small.", "The remaining notes are on the crystal's structure and ground state.", "The crystal's relaxation moved far from the starting structure."]}, "run_times": {"this_property": ["r²SCAN single point with electric field gradients, 2 runs (6 atoms): 16 s (1,944 k-points) and 26 s (3,600 k-points) on 16 vCPUs (Intel Xeon).", "r²SCAN single point (6 atoms, 864 k-points): 19 s on 4 vCPUs (AMD EPYC).", "Together these used 12 vCPU-minutes."]}}